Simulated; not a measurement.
{"formula": "Sc3In3HfSe8", "space_group": "R-3m", "property": "dielectric response", "method": {"name": "r²SCAN perturbation theory for the field, and r²SCAN+rVV10 finite displacements for the vibrations, at 0 K", "program": "dft", "known_error": "In our tests against measurements, in r²SCAN, electronic permittivities were typically 5% off (81 crystals)."}, "caution": "Some of these results are doubtful; see the notes after them.", "values": {"static_permittivity": null, "electronic_permittivity": null, "ionic_permittivity": null, "refractive_index": null, "principal_refractive_indices": null, "birefringence": null, "reflectance_below_the_gap": null, "electronic_polarisability_Å3_per_formula_unit": null, "static_permittivity_tensor": null, "electronic_permittivity_tensor": null, "born_charges_e": null, "infrared_active_frequencies_cm-1": null, "permittivity_that_each_adds": null, "other_optical_frequencies_cm-1": null, "highest_polar_longitudinal_frequency_cm-1": null}, "structure": {"cell": {"a": 7.708, "c": 22.849}, "sites": [["Sc", "9d", 0.5, 0, 0.5], ["In", "9e", 0.5, 0, 0], ["Hf", "3b", 0, 0, 0.5], ["Se", "6c", 0, 0, 0.2334], ["Se", "18h", 0.165, 0.835, 0.5673]], "relaxed_in": "r²SCAN+rVV10", "starting_structure": "a calculated one from the Alexandria database"}, "ground_state": {"method": "r²SCAN+rVV10", "program": "dft", "energy_above_hull_meV_per_atom": 27, "magnetic_order": "none"}, "notes_on_the_results": {"notes": ["The numbers that follow are only as calculated, and are too unsure to count as results. In r²SCAN+rVV10 the gap is only 0.07 eV, under our limit of 0.1 eV, below which the response to a field may not be converged.", "Electronic permittivity ε∞, with the ions held: 9.60 in the plane of a and b and 11.23 along c, with a mean of 10.14. Well below the gap and above the vibrations, the mean gives a refractive index of 3.185, and the birefringence is 0.253, with the higher index for a field along c. The least direct gap is only 0.07 eV in r²SCAN+rVV10, whose gaps are usually too narrow, so the electronic permittivity and the figures that grow with it may be too large. In our tests r²SCAN's ε∞ was 7% above measurement in GaAs, but 29% in Cu₂O, whose band edge has d states.", "Born charges in e, as means over directions: Sc +3.89 (principal values +2.10, +4.16 and +5.42), In +2.65 (principal values +1.56, +2.06 and +4.33), Hf +4.43 (principal values +3.06, +5.12 and +5.12), Se1 −3.30, Se2 −2.91 (principal values −3.26, −2.96 and −2.51).", "Static permittivity, with the ions free and the cell held: 26.6 in the plane of a and b and 42.2 along c, with a mean of 31.8. Of the 21.7 that the ions add to the mean permittivity, 9.08 comes from the vibration at 65 cm⁻¹ (kinetic energy 71% In and 25% Se), 3.58 from that at 189 cm⁻¹ (74% Sc and 26% Se) and 2.43 from that at 46 cm⁻¹ (71% In, 14% Hf and 13% Se). The polar vibrations' mean frequency, weighted by what each adds and taken over inverse squares, is 74 cm⁻¹.", "Optical vibrations at Γ, without the longitudinal shift, run from 32 to 271 cm⁻¹, and number 42. The lowest optical vibration's kinetic energy is 97% In, and the highest one's 81% Sc and 13% Se. With the field that a long polar wave brings, the highest frequency in any direction is 287 cm⁻¹, and that vibration's kinetic energy is 75% Sc and 21% Se.", "Spin–orbit coupling closes the gap in r²SCAN+rVV10, so these values, which leave it out, may be far off.", "The remaining notes are on the crystal's structure and ground state.", "In r²SCAN+rVV10, a gap as narrow as this crystal's is often half the real one, or less."]}, "run_times": {"this_property": ["r²SCAN+rVV10 finite-difference Γ-point phonons with their ground state (15 atoms, 100 k-points): 4.0 min on 16 vCPUs (Intel Xeon).", "r²SCAN DFPT permittivity and Born charges with their ground state (15 atoms, 100 k-points, further k-points of its own for the field's response): 3.2 min on 16 vCPUs (Intel Xeon).", "Together these used 1.9 vCPU-hours."]}}